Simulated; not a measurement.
{"formula": "CsSmSiS4", "space_group": "P2_12_12_1", "property": "dielectric response", "method": {"name": "r²SCAN perturbation theory for the field, and r²SCAN+rVV10 finite displacements for the vibrations, at 0 K", "program": "our DFT code", "known_error": "In our tests against measurements, in r²SCAN, electronic permittivities of main-group and closed-shell compounds were typically 4% too high (65 crystals), and static ones under 20 were 4% off (85, mostly measured at room temperature), but no tested crystal had 4f in the core without being an oxide."}, "notes": ["The indices and the reflectance, at normal incidence, hold well below the gap and above the vibrations, and the polarisability is by Clausius and Mossotti's relation. A single permittivity is a mean over directions, and the single index and the reflectance follow from the mean electronic permittivity. The principal indices are listed lowest first, and the birefringence is their spread.", "Tensors have x along a and y in the plane of a and b, and a Born tensor is that of the atom at its site's listed position, with a row for each direction of the field. An element's sites are numbered in the structure's order.", "The listed frequencies are harmonic, at Γ and transverse, with each degenerate set given once. Stability away from Γ wasn't calculated.", "The static permittivity is for a cell that keeps its shape, so it leaves out any part from a piezoelectric strain.", "The remaining notes are on the crystal's structure and ground state.", "Sm is calculated as trivalent, with its 4f electrons held in the core, so their moment and levels are left out. Its PAW file is pslibrary's, regenerated with an added f projector that was set by agreement with VASP.", "Sm's empty 4f level may really lie below the conduction band, and narrow the gap.", "The gap in r²SCAN+rVV10 is usually too narrow, unless a real 4f level lies inside it."], "values": {"static_permittivity": 8.89, "electronic_permittivity": 4.34, "ionic_permittivity": 4.55, "refractive_index": 2.08, "principal_refractive_indices": [1.954, 2.123, 2.166], "birefringence": 0.212, "reflectance_below_the_gap": 0.123, "electronic_polarisability_Å3_per_formula_unit": 23.7, "static_permittivity_tensor": [[10.9, 0, 0], [0, 9.47, 0], [0, 0, 6.28]], "electronic_permittivity_tensor": [[4.69, 0, 0], [0, 4.51, 0], [0, 0, 3.82]], "born_charges_e": [{"site": "Cs", "mean": 1.44, "tensor": [[1.16, -0.02, -0.03], [-0.01, 1.28, 0.04], [-0.03, 0.05, 1.89]]}, {"site": "Sm", "mean": 3.4, "tensor": [[4.33, -0.01, 0.13], [-0.09, 3.64, -0.02], [-0.09, 0.15, 2.24]]}, {"site": "Si", "mean": 2.34, "tensor": [[3.0, -0.1, 0.03], [-0.06, 2.46, -0.39], [-0.35, -0.06, 1.56]]}, {"site": "S1", "mean": -1.76, "tensor": [[-2.37, 0.06, 0.15], [0.09, -1.14, 0.02], [0.29, 0.06, -1.77]]}, {"site": "S2", "mean": -1.77, "tensor": [[-1.91, -0.05, 0.02], [-0.03, -2.11, -0.2], [-0.04, -0.06, -1.28]]}, {"site": "S3", "mean": -1.84, "tensor": [[-1.95, 0.12, -0.2], [0.1, -2.36, 0.26], [-0.13, 0.17, -1.2]]}, {"site": "S4", "mean": -1.82, "tensor": [[-2.27, -0.35, -0.22], [-0.34, -1.77, 0.36], [-0.12, 0.19, -1.43]]}], "infrared_active_frequencies_cm-1": [21, 38, 40, 41, 43, 51, 54, 55, 70, 80, 85, 86, 88, 90, 90, 100, 126, 126, 135, 147, 147, 148, 153, 155, 157, 157, 159, 167, 173, 175, 188, 190, 191, 208, 223, 223, 228, 238, 239, 250, 263, 266, 273, 274, 275, 293, 296, 299, 405, 407, 407, 501, 503, 503, 531, 538, 542, 565, 567, 570], "permittivity_that_each_adds": [0.0, 0.58, 0.0, 0.0, 0.0, 0.01, 0.0, 0.06, 0.01, 0.01, 0.03, 0.43, 0.01, 0.04, 0.0, 0.86, 0.0, 0.0, 0.05, 0.0, 0.14, 0.01, 0.12, 0.72, 0.1, 0.02, 0.03, 0.08, 0.18, 0.11, 0.06, 0.0, 0.0, 0.05, 0.0, 0.01, 0.08, 0.0, 0.0, 0.05, 0.04, 0.0, 0.03, 0.0, 0.17, 0.0, 0.04, 0.03, 0.0, 0.0, 0.0, 0.14, 0.01, 0.0, 0.01, 0.03, 0.1, 0.03, 0.0, 0.05], "other_optical_frequencies_cm-1": [26, 31, 58, 66, 84, 88, 101, 136, 147, 156, 175, 187, 207, 227, 250, 273, 291, 404, 500, 530, 562], "highest_polar_longitudinal_frequency_cm-1": 587}, "structure": {"cell": {"a": 6.378, "b": 6.708, "c": 17.629}, "sites": [["Cs", "4a", -0.0032, 0.0098, 0.0325], ["Sm", "4a", 0.2069, 0.5164, 0.728], ["Si", "4a", 0.2109, 0.0182, 0.3353], ["S", "4a", 0.0517, 0.5147, 0.0933], ["S", "4a", 0.0698, 0.7489, 0.8564], ["S", "4a", 0.1061, 0.246, 0.8482], ["S", "4a", 0.1181, 0.0651, 0.221]], "relaxed_in": "r²SCAN+rVV10", "starting_structure": "a measured one from the Crystallography Open Database"}, "ground_state": {"method": "r²SCAN+rVV10", "program": "our DFT code", "energy_above_hull_meV_per_atom": 0, "magnetic_order_without_4f_moments": "none"}, "notes_on_the_results": {"notes": ["Of the 4.55 that the ions add to the mean permittivity, 0.86 comes from the vibration at 100 cm⁻¹ (kinetic energy 67% S and 24% Sm), 0.72 from that at 155 cm⁻¹ (60% S and 30% Sm) and 0.58 from that at 38 cm⁻¹ (68% Cs, 18% Sm and 11% S). The polar vibrations' mean frequency, weighted by what each adds and taken over inverse squares, is 83 cm⁻¹.", "The lowest optical vibration's kinetic energy is 51% Sm and 40% S, and the highest one's 64% Si and 35% S."]}, "run_times": {"this_property": ["Our DFT code, r²SCAN+rVV10 finite-difference Γ-point phonons with their ground state (28 atoms, 12 k-points): 48 min on 16 vCPUs (Intel Xeon).", "Our DFT code, r²SCAN DFPT permittivity and Born charges with their ground state (28 atoms, 12 k-points, 72-point k-mesh for the field's response in a reduced basis): 62 s on one H100 GPU.", "Together these used 13 vCPU-hours and 62 s of an H100."]}}